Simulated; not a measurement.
{"material": "amorphous Sb₂₀Se₈₀", "nominal_atomic_percent": {"Sb": 20.0, "Se": 80.0}, "how_its_cells_were_made": "A learned potential (a NEP) cooled 6 melts of about 100 atoms (starting temperature 1200 K) at 0.7 K/ps, under 0.3 GPa, and another, PET-MAD, annealed them. VASP, in r²SCAN+rVV10 without spin, then relaxed each glass's atoms and volume at 0 K. The melts were cooled under a load, which was chosen to bring six trial glasses near their measured densities. So fast a quench leaves more disorder than a real glass has, and the composition may really crystallise or unmix.", "cell": "Number 5 of 6. One cell's values scatter about the glass's.", "atoms_in_the_cell": {"Sb": 20, "Se": 80}, "structure": {"method": "A learned potential's quench, last relaxed in r²SCAN+rVV10 by our DFT code.", "cubic_cell_side_angstrom": 14.664, "positions_angstrom": {"Sb": [[3.41, 9.52, 1.09], [4.79, 6.77, 13.63], [6.6, 10.18, 12.41], [12.4, 7.28, 1.61], [7.47, 13.96, 4.24], [7.63, 0.32, 7.75], [7.07, 6.91, 8.77], [5.79, 2.44, 13.78], [14.21, 12.14, 11.79], [7.27, 11.34, 8.49], [7.82, 3.1, 10.31], [1.93, 0.53, 5.43], [0.11, 3.65, 13.25], [6.97, 11.53, 1.29], [7.29, 14.06, 11.74], [0.34, 6.16, 7.21], [7.86, 3.86, 6.16], [2.18, 2.55, 1.85], [10.24, 11.18, 11.37], [0.62, 13.61, 2.27]], "Se": [[2.72, 0.12, 1.29], [10.02, 6.12, 11.41], [4.47, 11.83, 0.6], [13.72, 1.82, 3.36], [9.04, 6.61, 1.6], [13.13, 2.95, 8.06], [14.02, 14.58, 13.2], [0.52, 7.56, 14.02], [0.28, 10.33, 8.69], [10.37, 2.34, 1.07], [0.3, 7.77, 1.7], [10.38, 9.14, 3.85], [5.9, 13.08, 7.14], [7.35, 14.15, 0.96], [8.69, 7.26, 14.0], [4.8, 8.47, 11.64], [9.12, 1.75, 12.37], [10.5, 5.42, 9.23], [2.68, 6.84, 8.16], [14.05, 5.04, 4.2], [11.06, 4.1, 14.28], [6.07, 1.21, 9.84], [9.79, 3.42, 3.02], [11.73, 14.15, 13.09], [2.42, 6.04, 10.37], [6.24, 4.54, 8.09], [9.45, 6.87, 7.66], [0.26, 6.79, 10.86], [8.36, 8.54, 2.82], [5.62, 12.03, 10.84], [13.48, 0.58, 1.33], [1.08, 11.85, 0.33], [12.96, 4.82, 0.81], [8.79, 10.32, 6.54], [13.74, 4.77, 11.11], [2.15, 9.88, 10.04], [6.3, 1.82, 6.06], [6.65, 5.01, 4.11], [3.37, 1.08, 7.56], [5.99, 8.11, 6.75], [13.34, 11.82, 5.47], [11.99, 11.99, 7.38], [0.67, 0.55, 10.06], [3.54, 13.42, 4.32], [8.38, 9.48, 10.55], [2.9, 2.66, 4.36], [6.85, 11.39, 3.87], [11.96, 1.15, 4.87], [11.06, 9.34, 13.23], [12.28, 6.59, 4.12], [10.9, 0.69, 11.17], [9.02, 13.12, 9.45], [5.12, 0.01, 13.34], [1.24, 6.37, 4.8], [9.28, 14.13, 2.39], [1.75, 5.56, 13.84], [0.71, 3.63, 7.72], [7.12, 5.64, 13.3], [4.6, 3.35, 1.23], [8.95, 12.31, 13.27], [13.41, 9.97, 10.41], [9.37, 14.08, 6.02], [1.9, 10.11, 4.68], [2.26, 2.3, 12.4], [3.7, 9.0, 3.64], [3.02, 11.76, 5.92], [13.75, 10.9, 14.17], [11.9, 7.42, 12.17], [5.16, 9.71, 8.21], [2.54, 14.14, 9.06], [11.66, 10.54, 2.42], [4.21, 3.58, 12.01], [5.65, 8.19, 0.94], [2.12, 11.81, 11.42], [13.57, 13.77, 9.64], [11.92, 12.51, 3.69], [9.44, 2.16, 8.53], [13.1, 0.89, 6.91], [7.4, 3.26, 2.74], [10.8, 9.97, 7.67]]}}, "density": {"method": "The volume that VASP's r²SCAN+rVV10 gave after the learned potential's quench.", "known_error": "It was about 4% under the measured density in 32 chalcogenide glasses and films.", "g_per_cm3": 4.61}, "thermal_conductivity": {"method": "Calculated by the harmonic theory of Allen and Feldman, in r²SCAN+rVV10 without spin, by our plane-wave PAW DFT code. That relaxed the cell's atoms again at its volume, to 0.003 eV/Å, and found its force constants by perturbation theory, at 300 eV and Γ. They were interpolated to 4×4×4 wavevectors, with the long-ranged forces of the Born charges. A mode's diffusivity sums its couplings to the others by the heat flux, and we gave that sum's delta function a Gaussian's standard deviation of 0.33 meV, which is four spacings of the lower half of the modes. The modes have Bose–Einstein statistics, and the structure is frozen at every temperature. Anharmonicity, the long free paths of sound waves, any electrons' heat and a film's interfaces are left out.", "known_error": "It usually reads low, and it failed its check on changes. For about 35 chalcogenide glasses and films at room temperature, it gave a median of about 0.75 of the measured value, and 0.6 to 1.15 for eight in ten. Most bulk selenides read about 0.7, as did Ge₂Sb₂Te₅, the best-measured film, while one laboratory's films and two Te-rich glasses mostly read high. It followed the changes among bulk Ge–Ga–Se glasses, but among like tellurides it did worse than assuming none. Other temperatures are unchecked, and many such glasses soften or crystallise below 600 K.", "at_300_k_w_per_m_k": 0.124, "along_x_y_and_z_at_300_k_w_per_m_k": [0.111, 0.126, 0.135], "by_temperature_w_per_m_k": {"100 K": 0.115, "150 K": 0.12, "200 K": 0.122, "250 K": 0.123, "300 K": 0.124, "400 K": 0.125, "500 K": 0.125, "600 K": 0.125}}, "run_times": ["r²SCAN+rVV10 relaxation, perturbation theory with a field and Allen–Feldman sums in our DFT code (100 atoms): 1,377 s on 16 vCPUs (AMD EPYC)."]}